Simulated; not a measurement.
{"material": "amorphous DyLaO₃ on monolayer MoS₂", "family": "amorphous insulators on monolayer channels", "design": {"channel": "MoS2", "host": "Dy", "guest": "La", "share": 0.5, "nitrogen": 0}, "what": "one cell of amorphous DyLaO₃", "formula": "Dy19La19O57", "method": "Quenched from the melt with the learned potential PET-MAD, which also gave the vibrations, and relaxed with its cell in r²SCAN (our DFT code). The gap with vibrations is from one snapshot, so its difference from the gap at rest is noisy. A gap is at Γ. It passes over one filled level for every 20 anions, and up to as many empty ones that are spread over fewer than ten atoms. The optical permittivity is from r²SCAN in VASP.", "check_against_measurements": {"summary": "This method failed its check, against 20 barriers for holes by photoemission on MoS₂ and WS₂ of one or more layers. A change of insulator was 1.31 eV off (root mean square), where 0.5 was allowed and predicting no change gives 1.28. The values were 1.0 eV off, and the worst, one each of TiO₂ and ZnO, 2.5 eV. Three changes of channel on silica were 0.95 eV off, against 0.57. Six conduction edges by internal photoemission were from 0.4 eV too low to 1.4 eV too high. These figures are from before hydrogen was tethered to the anions in the melt. The channel's gap, which the barrier for electrons subtracts, is unchecked, as are the density, the permittivity and the bonds.", "properties": {}}, "known_limit": "Where our DFT code holds a lanthanide's 4f shell in the core, it uses pslibrary's PAW files with an added f projector. That projector was set by agreement with VASP, so a repeat in VASP isn't wholly independent.", "caveats": ["The learned potential treated Dy as Y. DFT has Dy with its 4f shell in the core, so the edges leave out any 4f levels.", "By our own rule, a cell is partly crystallised if its cations' strongest Bragg peak is over half a perfect crystal's. Glassy ones have 0.15 to 0.4 of it, and some lie between.", "The hybrid's gaps of these glasses can miss those of real films by about 2 eV either way. Silica's is 9.9 eV against a measured 8.9 (Afanas'ev and Stesmans, 2000)."], "quench_ps": 14.1, "partly_crystallised": false, "density_g_cm3": 7.178, "optical_permittivity_zz": 4.103, "gap_ev": {"r2scan": 3.663, "hse06": 4.654, "dielectric_dependent_pbe0": 5.341, "dielectric_dependent_pbe0_with_vibrations": 5.155}, "cations": {"Dy": {"anions_around": 6.0, "median_bond_angstrom": 2.272}, "La": {"anions_around": 6.421, "median_bond_angstrom": 2.459}}, "largest_force_left_ev_angstrom": 0.032, "structure_from_learned_potential": {"lattice_angstrom": [[11.574, 0.0, 0.0], [0.0, 11.574, 0.0], [0.0, 0.0, 11.574]], "sites_fractional": [["La", 0.3034, 0.0481, 0.4909], ["Dy", 0.8858, 0.5775, 0.1521], ["O", 0.4238, 0.1758, 0.2036], ["Dy", 0.9779, 0.5713, 0.4793], ["O", 0.9466, 0.5154, 0.6697], ["O", 0.1212, 0.5409, 0.0517], ["O", 0.573, 0.754, 0.9754], ["Dy", 0.0168, 0.1072, 0.5637], ["O", 0.7723, 0.7397, 0.781], ["La", 0.0608, 0.3131, 0.018], ["O", 0.1463, 0.8567, 0.1382], ["O", 0.3133, 0.7139, 0.002], ["Dy", 0.8533, 0.8017, 0.6171], ["O", 0.1267, 0.1423, 0.4188], ["O", 0.1817, 0.0457, 0.6465], ["O", 0.657, 0.4925, 0.7065], ["O", 0.5256, 0.8995, 0.3354], ["O", 0.0423, 0.1379, 0.1618], ["O", 0.7013, 0.0125, 0.8567], ["La", 0.4394, 0.3607, 0.2727], ["Dy", 0.8838, 0.0416, 0.2046], ["O", 0.4626, 0.4565, 0.4595], ["La", 0.5733, 0.5827, 0.0945], ["O", 0.1618, 0.5107, 0.5252], ["La", 0.5066, 0.8669, 0.5516], ["O", 0.9209, 0.9854, 0.0101], ["La", 0.8191, 0.3576, 0.6677], ["O", 0.0734, 0.1481, 0.8818], ["O", 0.7417, 0.1698, 0.1694], ["La", 0.5714, 0.67, 0.7884], ["Dy", 0.2158, 0.1613, 0.2451], ["La", 0.879, 0.5905, 0.8532], ["La", 0.7276, 0.3198, 0.0318], ["La", 0.7483, 0.8614, 0.9835], ["O", 0.1864, 0.8869, 0.8902], ["O", 0.5253, 0.6738, 0.5834], ["O", 0.34, 0.2396, 0.4346], ["Dy", 0.5435, 0.0823, 0.7754], ["O", 0.9595, 0.3847, 0.4362], ["O", 0.2611, 0.977, 0.308], ["O", 0.1962, 0.3796, 0.8692], ["Dy", 0.1355, 0.4873, 0.7186], ["Dy", 0.5802, 0.0626, 0.2349], ["La", 0.1442, 0.8421, 0.6935], ["O", 0.8069, 0.6624, 0.4859], ["O", 0.6317, 0.2347, 0.6885], ["O", 0.8992, 0.3873, 0.1427], ["Dy", 0.196, 0.5393, 0.2228], ["O", 0.4919, 0.5148, 0.9085], ["O", 0.109, 0.2825, 0.6403], ["O", 0.8633, 0.1701, 0.6451], ["O", 0.2042, 0.357, 0.2705], ["O", 0.0235, 0.6207, 0.2902], ["La", 0.0946, 0.8177, 0.3386], ["La", 0.331, 0.6175, 0.5293], ["La", 0.8842, 0.0954, 0.8338], ["O", 0.7044, 0.356, 0.4943], ["O", 0.9166, 0.8844, 0.3106], ["O", 0.4444, 0.9696, 0.0726], ["O", 0.6188, 0.4012, 0.1914], ["O", 0.3036, 0.5803, 0.7315], ["Dy", 0.3061, 0.5319, 0.9447], ["La", 0.8064, 0.3038, 0.3231], ["Dy", 0.2256, 0.1991, 0.7697], ["Dy", 0.4086, 0.15, 0.0182], ["La", 0.717, 0.0961, 0.5266], ["O", 0.2309, 0.178, 0.0512], ["O", 0.9584, 0.9503, 0.674], ["O", 0.368, 0.0671, 0.853], ["O", 0.7457, 0.5278, 0.0003], ["O", 0.7178, 0.9331, 0.1729], ["O", 0.5515, 0.2383, 0.9267], ["O", 0.4943, 0.8688, 0.7589], ["O", 0.2989, 0.8319, 0.5494], ["Dy", 0.4992, 0.2706, 0.5342], ["Dy", 0.5284, 0.3682, 0.7918], ["Dy", 0.1124, 0.7331, 0.9926], ["La", 0.3596, 0.839, 0.2109], ["O", 0.6008, 0.1765, 0.3841], ["O", 0.2763, 0.6832, 0.3213], ["O", 0.3924, 0.2827, 0.6987], ["O", 0.4995, 0.0681, 0.5849], ["O", 0.8637, 0.1206, 0.3946], ["O", 0.9169, 0.7086, 0.0168], ["Dy", 0.386, 0.8734, 0.9151], ["Dy", 0.1112, 0.0178, 0.0173], ["O", 0.7241, 0.639, 0.2308], ["Dy", 0.1487, 0.3312, 0.4582], ["O", 0.7144, 0.8931, 0.5302], ["La", 0.6447, 0.542, 0.4943], ["La", 0.7352, 0.8082, 0.3315], ["O", 0.8729, 0.3079, 0.881], ["O", 0.3703, 0.4979, 0.1327], ["O", 0.0318, 0.7537, 0.5381], ["O", 0.0746, 0.6573, 0.8166]]}, "structure_after_r2scan": {"lattice_angstrom": [[10.957, 0.083, -0.238], [0.083, 11.877, 0.212], [-0.238, 0.212, 11.811]], "sites_fractional": [["La", 0.3195, 0.0569, 0.4779], ["Dy", 0.886, 0.5827, 0.1379], ["O", 0.4193, 0.1925, 0.1971], ["Dy", 0.9863, 0.5636, 0.4713], ["O", 0.9405, 0.5117, 0.6587], ["O", 0.101, 0.5461, 0.0605], ["O", 0.5585, 0.765, 0.9618], ["Dy", 0.0184, 0.0975, 0.5556], ["O", 0.7687, 0.7235, 0.7522], ["La", 0.0478, 0.3125, 0.0093], ["O", 0.1551, 0.8548, 0.1384], ["O", 0.3152, 0.711, 0.006], ["Dy", 0.8699, 0.7804, 0.6068], ["O", 0.1295, 0.1451, 0.4148], ["O", 0.1976, 0.0422, 0.6388], ["O", 0.6547, 0.4921, 0.7334], ["O", 0.529, 0.9242, 0.3576], ["O", 0.0331, 0.1457, 0.1525], ["O", 0.6873, 0.9996, 0.8521], ["La", 0.4455, 0.3642, 0.2793], ["Dy", 0.8798, 0.0502, 0.212], ["O", 0.4787, 0.4602, 0.4677], ["La", 0.5546, 0.595, 0.0937], ["O", 0.1745, 0.4963, 0.5273], ["La", 0.5122, 0.8656, 0.5727], ["O", 0.9172, 0.9746, 0.0235], ["La", 0.8401, 0.326, 0.6897], ["O", 0.0487, 0.1379, 0.8748], ["O", 0.7303, 0.1811, 0.1711], ["La", 0.5476, 0.6602, 0.7936], ["Dy", 0.2109, 0.174, 0.2394], ["La", 0.8722, 0.5775, 0.8482], ["La", 0.7158, 0.3418, 0.03], ["La", 0.7415, 0.8503, 0.0179], ["O", 0.1682, 0.8913, 0.8896], ["O", 0.5332, 0.6763, 0.5795], ["O", 0.3478, 0.2476, 0.4366], ["Dy", 0.5443, 0.1146, 0.7809], ["O", 0.9709, 0.3946, 0.41], ["O", 0.2638, 0.9956, 0.2947], ["O", 0.1979, 0.3735, 0.8666], ["Dy", 0.1499, 0.486, 0.7167], ["Dy", 0.5742, 0.0757, 0.241], ["La", 0.1836, 0.8423, 0.6843], ["O", 0.8104, 0.6623, 0.4671], ["O", 0.629, 0.2615, 0.7046], ["O", 0.8943, 0.3932, 0.1396], ["Dy", 0.1904, 0.538, 0.2262], ["O", 0.4822, 0.5117, 0.9262], ["O", 0.0837, 0.2623, 0.6313], ["O", 0.8564, 0.1361, 0.6569], ["O", 0.2061, 0.3599, 0.274], ["O", 0.0203, 0.6304, 0.2891], ["La", 0.1034, 0.8118, 0.348], ["La", 0.3418, 0.6119, 0.5136], ["La", 0.8932, 0.0162, 0.8182], ["O", 0.721, 0.3483, 0.5097], ["O", 0.9215, 0.8963, 0.3275], ["O", 0.4451, 0.9761, 0.0848], ["O", 0.6292, 0.4239, 0.2001], ["O", 0.3466, 0.5407, 0.723], ["Dy", 0.2831, 0.5334, 0.9541], ["La", 0.8021, 0.3119, 0.3221], ["Dy", 0.2157, 0.1847, 0.7666], ["Dy", 0.4084, 0.1511, 0.0176], ["La", 0.7165, 0.0834, 0.5166], ["O", 0.2231, 0.1777, 0.0441], ["O", 0.9777, 0.9261, 0.6581], ["O", 0.3681, 0.0642, 0.8585], ["O", 0.7361, 0.5407, 0.9989], ["O", 0.7114, 0.9468, 0.1848], ["O", 0.5364, 0.2539, 0.9228], ["O", 0.4099, 0.8236, 0.7498], ["O", 0.3022, 0.8412, 0.5148], ["Dy", 0.5146, 0.2808, 0.5404], ["Dy", 0.4915, 0.3872, 0.7882], ["Dy", 0.1104, 0.7433, 0.9923], ["La", 0.3625, 0.8513, 0.2217], ["O", 0.594, 0.1923, 0.3848], ["O", 0.2899, 0.6748, 0.3187], ["O", 0.3796, 0.2662, 0.6931], ["O", 0.5156, 0.0698, 0.5983], ["O", 0.8663, 0.1251, 0.3933], ["O", 0.9109, 0.7125, 1.0], ["Dy", 0.386, 0.8733, 0.9242], ["Dy", 0.1099, 0.0201, 0.0249], ["O", 0.7254, 0.6938, 0.1813], ["Dy", 0.1554, 0.3249, 0.4601], ["O", 0.7257, 0.8867, 0.5312], ["La", 0.6711, 0.5349, 0.5409], ["La", 0.732, 0.8118, 0.3346], ["O", 0.8776, 0.3615, 0.8872], ["O", 0.3606, 0.4969, 0.1354], ["O", 0.0609, 0.7312, 0.5388], ["O", 0.1151, 0.6269, 0.8311]]}, "run_times": ["r²SCAN and HSE06 on the channel in our DFT code, 2 runs (3 to 12 atoms): 8 to 30 s each on 16 vCPUs (AMD EPYC, Intel Xeon).", "melt, quench and vibrations of the glass with PET-MAD, 6 runs (95 atoms): 1,650 to 1,878 s each on 4 vCPUs (AMD EPYC).", "r²SCAN relaxation of the glass in our DFT code, 6 runs (95 atoms): 185 to 616 s each on 16 vCPUs (AMD EPYC, Intel Xeon).", "levels of the glass in our DFT code, once with HSE06 and twice with dielectric-dependent PBE0, 6 runs (95 atoms): 263 to 731 s each on 16 vCPUs (AMD EPYC, Intel Xeon).", "melt and quench of the film with PET-MAD, 16 runs (117 atoms): 627 to 2,096 s each on 4 vCPUs (AMD EPYC, Intel Xeon).", "relaxation of the sheet on the film with PET-MAD and D3, 16 runs (153 atoms): 317 to 634 s each on 4 vCPUs (AMD EPYC).", "r²SCAN+rVV10 relaxation of the stack in our DFT code, 16 runs (153 atoms): 85 to 170 s each on 16 vCPUs (AMD EPYC)."]}